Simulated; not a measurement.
{"material": "amorphous SiO₂/largely crystalline HfO₂ with an oxide layer of 50% Eu and 50% Zr", "family": "dipole layers between amorphous silica and largely crystalline hafnia", "design": {"dopant": "Zr", "codopant": "Eu", "share": 50}, "added_cations_1e14_per_cm2": {"Eu": 3.63, "Zr": 3.63}, "method": "Learned potentials made this structure. NEP89 quenched the two films, and PET-MAD relaxed them, and then, with every mass set to 25 u, melted the middle of the stack at 5000 K, held it at 3200 K for 4.5 ps, cooled it to 1400 K in 9 ps and then to 100 K, and relaxed it. r²SCAN in VASP at 420 eV (PAW, Γ point, dipole correction) then relaxed it for up to 12 steps, towards 0.12 eV/Å. Atoms tagged 0 stayed where the potentials put them, and those tagged 2 moved as one body. A threshold shift is the vacuum step of a blank, which is the same stack with a layer of HfO₂, less this stack's. The learned potential is poor for open 4f shells, so it melted Y in place of Eu, and only the DFT relaxation tells the two apart. There Eu is trivalent, with its 4f electrons held in the core, so their levels are left out of the gap. Our DFT code has no PAW file of Eu, Gd or Yb with 4f in the core, so VASP calculated these cells. The undoped ones are our DFT code's.", "check_against_measurements": "This method missed its check: for six elements, differences between mean shifts were 0.32 V off, where 0.25 was allowed and predicting no change gives 0.44. That supports a large change's direction, and not its size. The other quantities are unchecked. No measured shift was compared for Eu. No measured shift was compared for Zr.", "limits": "There is no silicon channel, gate metal or fixed charge, and the layer was put at the interface by hand. The potentials have no explicit long-range electrostatics. PET-MAD's energies favour large dipoles more than r²SCAN's do, so it probably exaggerates differences between layers. The slab's free faces can set its gap. The melt's height is fixed by an assumed volume for each oxide, which the added thickness mostly repeats.", "note": "This is one small glass. Its step scatters from glass to glass by 0.6 to 1.2 V, depending on the layer, so only the mean of many is a prediction. A state's shares are of its weight inside VASP's PAW spheres, and another division would give other shares.", "zero_of_the_shifts": "The blank only adds HfO₂ to HfO₂, which should shift nothing, yet its vacuum step lies 0.26 ± 0.05 V from that of the stack with no layer, for an unknown cause. So the zero of these shifts is unsure by about that much, and those from the blank were mostly more negative than the measured ones.", "threshold_shift_of_all_cells_V": {"mean": -0.274, "standard_error": 0.07, "cells": 127, "mean_from_the_stack_with_no_layer": -0.013}, "r2SCAN": {"vacuum_step_hafnia_less_silica_eV": -2.684, "slab_gap_eV": 3.584, "highest_filled_state_shares": {"O": 0.93, "Si": 0.01, "Hf": 0.0, "Zr": 0.0, "Eu": 0.05}, "lowest_empty_state_shares": {"O": 0.15, "Si": 0.0, "Hf": 0.85, "Zr": 0.0, "Eu": 0.0}, "threshold_shift_V": 1.677, "largest_force_left_eV_per_angstrom": 0.077, "dopants": {"Eu": {"effective_coordination_number": 5.9, "oxygen_bond_angstrom": 2.312, "share_of_its_oxygens_on_Si": 0.3, "share_of_its_oxygens_on_Hf": 0.78}, "Zr": {"effective_coordination_number": 5.0, "oxygen_bond_angstrom": 2.07, "share_of_its_oxygens_on_Si": 0.22, "share_of_its_oxygens_on_Hf": 0.72}}, "Si_O_Si_bridges": 41, "oxygens_on_one_Si": 14, "O_O_bonds": 0}, "structure_from_the_learned_potentials": {"cell_angstrom": [10.5, 10.5, 29.0], "elements": "O Si O Si O O O O O O Si O Si O O O O Si O Si O O O Si O O Si O O O O Si Si Si O O Si O Si O O O O O O O Si Si Si O Si O Si Si O Si O O O O Si O Si Si O O O O O O Si O O Hf O O Hf Hf Hf Hf O Hf O O Hf O Hf Hf Hf Hf O Hf O O O Hf O O Hf Hf O O O O O O O O O O O Hf Hf O O O O O Hf O Hf Hf O Hf Hf O O O Hf O O O O O O O Hf O O O O O O O O Zr O O Zr O O O O O O O Eu Eu O O O Eu O Eu Zr Zr", "tags": "0111001110100100101001000110011000001110001100011101000001111011111110112112122221121222211112211221122221221212112122212112111222211211111212111111111111111111111111", "positions_angstrom": [[3.092, 1.121, 7.441], [8.295, 8.219, 10.429], [5.373, 6.096, 9.596], [3.989, 8.934, 12.466], [2.183, 6.984, 5.65], [3.866, 6.94, 7.69], [1.365, 1.921, 9.664], [9.767, 8.339, 9.692], [0.752, 10.365, 11.12], [9.058, 6.115, 8.359], [2.0, 9.532, 10.481], [5.565, 9.463, 7.282], [1.804, 0.98, 8.406], [0.106, 5.911, 10.286], [3.583, 2.873, 5.627], [0.832, 9.074, 6.288], [8.742, 4.066, 10.214], [8.568, 6.41, 6.848], [2.127, 10.0, 8.962], [7.041, 9.083, 7.844], [3.903, 4.361, 7.924], [8.062, 6.609, 10.677], [1.005, 6.893, 7.961], [4.42, 4.039, 6.41], [9.868, 6.897, 5.959], [5.245, 4.981, 12.034], [2.764, 2.98, 13.224], [9.535, 0.22, 5.28], [8.294, 2.97, 7.909], [0.021, 2.017, 12.183], [3.436, 9.768, 11.2], [8.001, 0.454, 5.813], [0.483, 0.132, 6.015], [3.167, 1.306, 5.836], [6.786, 10.088, 5.075], [8.024, 4.979, 6.226], [1.508, 5.025, 14.827], [9.809, 2.654, 14.599], [8.993, 6.22, 15.456], [7.524, 7.674, 7.09], [7.779, 2.079, 5.634], [0.487, 0.898, 7.462], [7.187, 8.884, 9.429], [2.037, 4.013, 16.029], [7.997, 10.326, 7.342], [5.934, 3.531, 6.616], [3.774, 6.914, 6.046], [8.182, 2.676, 9.545], [0.205, 1.357, 10.707], [1.708, 7.953, 10.414], [7.532, 3.424, 6.558], [1.882, 1.72, 13.976], [3.947, 5.738, 8.797], [5.308, 9.598, 5.685], [4.627, 8.132, 5.334], [0.841, 7.464, 6.437], [4.285, 0.281, 5.268], [4.03, 3.266, 14.215], [4.579, 7.482, 11.951], [9.282, 1.513, 9.955], [0.222, 1.654, 13.748], [4.343, 5.45, 5.582], [0.543, 7.271, 9.518], [4.614, 6.06, 11.074], [6.758, 2.407, 10.206], [4.707, 4.866, 16.48], [0.106, 0.148, 14.416], [3.168, 5.704, 10.247], [8.319, 6.73, 14.065], [1.712, 0.873, 5.203], [9.06, 5.582, 9.898], [3.419, 2.548, 11.862], [3.8, 3.101, 21.918], [4.011, 6.822, 16.05], [6.889, 2.607, 13.812], [9.0, 8.347, 23.873], [1.31, 1.38, 18.797], [10.297, 3.096, 23.501], [2.386, 8.348, 22.4], [5.049, 3.096, 23.503], [6.521, 10.096, 22.111], [6.947, 1.288, 18.111], [0.164, 2.888, 18.21], [9.049, 6.596, 21.915], [9.333, 10.085, 19.808], [9.0, 1.349, 23.873], [10.297, 6.596, 23.501], [10.298, 10.095, 23.502], [7.634, 1.346, 22.397], [5.269, 9.743, 15.472], [2.629, 8.466, 20.143], [4.068, 3.085, 19.84], [7.77, 3.26, 18.304], [9.049, 10.095, 21.916], [3.751, 8.349, 23.876], [2.155, 10.083, 14.981], [5.277, 4.578, 19.321], [3.751, 4.853, 23.877], [2.385, 4.85, 22.401], [1.482, 8.595, 18.197], [10.462, 1.341, 20.257], [0.941, 4.847, 23.923], [3.751, 1.35, 23.876], [9.001, 4.848, 23.874], [1.272, 6.598, 22.112], [7.629, 6.474, 18.434], [9.051, 3.097, 21.915], [6.194, 8.346, 23.921], [8.013, 4.804, 20.398], [6.522, 3.096, 22.112], [7.366, 9.469, 14.896], [5.048, 10.096, 23.502], [3.965, 2.92, 16.128], [5.197, 1.36, 19.426], [6.193, 1.346, 23.924], [5.282, 6.94, 17.793], [1.272, 3.097, 22.114], [1.272, 10.098, 22.113], [7.635, 4.846, 22.398], [8.132, 1.218, 16.433], [2.384, 1.348, 22.402], [9.067, 6.523, 19.842], [10.389, 8.144, 19.4], [7.634, 8.347, 22.398], [3.993, 10.173, 19.815], [1.685, 4.217, 13.414], [2.966, 2.79, 18.123], [3.8, 10.098, 21.918], [5.048, 6.596, 23.501], [6.521, 6.596, 22.111], [3.8, 6.599, 21.917], [10.327, 5.066, 19.419], [7.95, 1.283, 20.02], [0.943, 8.347, 23.925], [8.088, 9.884, 18.215], [2.715, 1.383, 20.337], [9.214, 3.196, 19.732], [2.706, 4.715, 20.128], [1.018, 9.02, 16.251], [0.943, 1.346, 23.925], [5.262, 8.611, 19.846], [6.193, 4.845, 23.923], [2.459, 6.777, 17.875], [0.114, 10.372, 18.174], [9.106, 7.505, 16.423], [6.693, 8.338, 18.502], [2.526, 6.275, 14.876], [5.246, 9.598, 13.273], [7.041, 8.13, 13.495], [5.519, 7.614, 15.004], [8.01, 8.843, 11.892], [7.934, 8.38, 20.273], [5.791, 10.009, 17.411], [2.712, 8.985, 13.487], [10.485, 5.509, 15.233], [7.975, 4.97, 16.016], [5.609, 2.902, 12.003], [9.299, 9.722, 16.123], [2.672, 10.285, 18.295], [3.564, 8.828, 16.073], [5.875, 2.658, 16.828], [1.521, 4.656, 18.12], [3.84, 0.799, 15.545], [3.968, 6.637, 19.654], [7.964, 2.893, 15.31], [6.437, 4.878, 17.676]]}, "structure_after_r2SCAN": {"cell_angstrom": [10.5, 10.5, 29.0], "elements": "O Si O Si O O O O O O Si O Si O O O O Si O Si O O O Si O O Si O O O O Si Si Si O O Si O Si O O O O O O O Si Si Si O Si O Si Si O Si O O O O Si O Si Si O O O O O O Si O O Hf O O Hf Hf Hf Hf O Hf O O Hf O Hf Hf Hf Hf O Hf O O O Hf O O Hf Hf O O O O O O O O O O O Hf Hf O O O O O Hf O Hf Hf O Hf Hf O O O Hf O O O O O O O Hf O O O O O O O O Zr O O Zr O O O O O O O Eu Eu O O O Eu O Eu Zr Zr", "tags": "0111001110100100101001000110011000001110001100011101000001111011111110112112122221121222211112211221122221221212112122212112111222211211111212111111111111111111111111", "positions_angstrom": [[3.092, 1.121, 7.441], [8.331, 8.238, 10.391], [5.459, 6.017, 9.494], [4.182, 8.876, 12.337], [2.183, 6.984, 5.65], [3.866, 6.94, 7.69], [1.419, 1.912, 9.678], [9.793, 8.335, 9.66], [0.861, 10.329, 11.126], [9.058, 6.115, 8.359], [2.073, 9.476, 10.433], [5.565, 9.463, 7.282], [1.804, 0.98, 8.406], [0.089, 5.89, 10.279], [3.583, 2.873, 5.627], [0.832, 9.074, 6.288], [8.676, 4.054, 10.217], [8.568, 6.41, 6.848], [2.115, 9.977, 8.923], [7.041, 9.083, 7.844], [3.903, 4.361, 7.924], [8.065, 6.626, 10.685], [1.005, 6.893, 7.961], [4.42, 4.039, 6.41], [9.868, 6.897, 5.959], [5.444, 4.947, 11.991], [2.946, 2.803, 13.052], [9.535, 0.22, 5.28], [8.294, 2.97, 7.909], [0.085, 1.939, 12.185], [3.559, 9.664, 11.077], [8.001, 0.454, 5.813], [0.483, 0.132, 6.015], [3.167, 1.306, 5.836], [6.786, 10.088, 5.075], [8.024, 4.979, 6.226], [1.685, 4.815, 14.649], [10.096, 2.458, 14.656], [9.177, 6.018, 15.281], [7.524, 7.674, 7.09], [7.779, 2.079, 5.634], [0.487, 0.898, 7.462], [7.192, 8.884, 9.428], [2.24, 3.761, 15.808], [7.997, 10.326, 7.342], [5.934, 3.531, 6.616], [3.774, 6.914, 6.046], [8.234, 2.625, 9.51], [0.272, 1.308, 10.701], [1.732, 7.907, 10.394], [7.532, 3.424, 6.558], [2.103, 1.533, 13.817], [3.947, 5.738, 8.797], [5.308, 9.598, 5.685], [4.627, 8.132, 5.334], [0.841, 7.464, 6.437], [4.285, 0.281, 5.268], [4.229, 3.07, 14.041], [4.897, 7.464, 11.847], [9.363, 1.506, 9.942], [0.436, 1.491, 13.695], [4.343, 5.45, 5.582], [0.549, 7.248, 9.508], [4.806, 6.007, 11.009], [6.815, 2.233, 10.099], [4.867, 4.68, 16.328], [0.352, -0.034, 14.309], [3.283, 5.721, 10.304], [8.502, 6.528, 13.892], [1.712, 0.873, 5.203], [9.038, 5.565, 9.891], [3.577, 2.407, 11.674], [4.133, 2.9, 21.727], [4.204, 6.631, 15.857], [7.152, 2.422, 13.712], [9.333, 8.146, 23.681], [1.576, 1.178, 18.639], [10.63, 2.895, 23.31], [2.719, 8.147, 22.209], [5.382, 2.895, 23.311], [6.854, 9.895, 21.919], [7.178, 1.095, 17.96], [0.416, 2.664, 18.052], [9.382, 6.394, 21.724], [9.611, 9.886, 19.623], [9.333, 1.148, 23.681], [10.63, 6.394, 23.309], [10.631, 9.894, 23.31], [7.967, 1.145, 22.206], [5.487, 9.554, 15.318], [2.923, 8.3, 19.972], [4.327, 2.875, 19.65], [8.051, 3.04, 18.104], [9.382, 9.894, 21.724], [4.084, 8.148, 23.685], [2.386, 9.895, 14.868], [5.54, 4.353, 19.14], [4.084, 4.652, 23.685], [2.718, 4.648, 22.21], [1.761, 8.422, 18.013], [10.748, 1.13, 20.097], [1.274, 4.646, 23.732], [4.084, 1.148, 23.684], [9.334, 4.647, 23.682], [1.605, 6.397, 21.92], [7.866, 6.247, 18.308], [9.384, 2.896, 21.723], [6.527, 8.145, 23.729], [8.3, 4.592, 20.224], [6.855, 2.895, 21.921], [7.502, 9.167, 14.773], [5.381, 9.894, 23.31], [4.184, 2.722, 15.952], [5.465, 1.169, 19.267], [6.526, 1.145, 23.732], [5.58, 6.752, 17.53], [1.604, 2.896, 21.922], [1.605, 9.897, 21.921], [7.968, 4.645, 22.206], [8.257, 0.974, 16.252], [2.717, 1.147, 22.21], [9.339, 6.321, 19.657], [10.664, 7.919, 19.186], [7.967, 8.146, 22.206], [4.283, 9.971, 19.613], [1.863, 4.034, 13.23], [3.221, 2.585, 17.939], [4.133, 9.897, 21.726], [5.381, 6.395, 23.31], [6.854, 6.395, 21.919], [4.133, 6.398, 21.725], [10.571, 4.854, 19.238], [8.237, 1.088, 19.851], [1.276, 8.146, 23.733], [8.345, 9.71, 18.066], [3.006, 1.18, 20.158], [9.476, 2.994, 19.539], [2.984, 4.49, 19.97], [1.254, 8.789, 16.102], [1.276, 1.145, 23.734], [5.565, 8.425, 19.646], [6.526, 4.644, 23.732], [2.753, 6.626, 17.685], [0.394, 10.17, 18.028], [9.274, 7.272, 16.287], [6.985, 8.137, 18.294], [2.693, 6.072, 14.742], [5.394, 9.571, 13.179], [7.153, 7.865, 13.294], [5.64, 7.414, 14.752], [8.119, 8.869, 11.862], [8.24, 8.178, 20.095], [6.021, 9.824, 17.267], [2.906, 8.821, 13.364], [10.668, 5.302, 15.078], [8.16, 4.79, 15.861], [5.784, 2.789, 11.926], [9.485, 9.501, 15.921], [2.945, 10.101, 18.123], [3.788, 8.644, 15.936], [6.097, 2.512, 16.69], [1.775, 4.48, 17.91], [4.058, 0.628, 15.425], [4.282, 6.429, 19.451], [8.196, 2.699, 15.224], [6.653, 4.684, 17.471]]}, "run_times": ["melt and quench of 2 cells with the learned potential PET-MAD, 64 runs (166 atoms): 3,130 to 5,239 s each on 4 vCPUs (AMD EPYC, Intel Xeon).", "r²SCAN relaxation in VASP, 128 runs (166 atoms): 823 to 12,157 s each on 16 vCPUs (AMD EPYC, Intel Xeon).", "HSE06 single point in VASP, 4 runs (166 atoms): 1,653 to 2,322 s each on 16 vCPUs (AMD EPYC, Intel Xeon)."]}